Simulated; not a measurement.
{"formula": "Mn2CoRu", "space_group": "P4/mmm", "property": "electric field gradients and quadrupole couplings", "method": {"name": "r²SCAN", "program": "dft", "known_error": "In our tests on 74 crystals, none a known magnet or with a U, 83 quadrupole couplings lay typically 10% from the measured ones, but small ones can be far off, and in four salts with nearly degenerate d orbitals Fe's Mössbauer splittings were mostly 1.6 to 3 times too large."}, "notes": ["The gradients are for atoms at rest. Vzz is the tensor's principal value of largest size. A coupling is the size of eQVzz/h, for the isotope's tabulated quadrupole moment Q (Stone, IAEA, INDC(NDS)-0833, 2021).", "The gradients are those of the magnetic state, whose order, uneven filling of the orbitals or slight distortion can give a site a gradient or an asymmetry that the structure's symmetry forbids. Where it makes a site's atoms differ, the largest is given. An NQR line leaves out the hyperfine field of that order, which would split it.", "The remaining notes are on the crystal's structure and ground state.", "r²SCAN puts the magnetic metals Cr, Fe and Co too low in energy beside many of their compounds, so one that has been made can seem unstable, most of all where that element is among its competing phases.", "r²SCAN can give a metal moments that are too large, or that the real one lacks, and can choose the wrong order.", "r²SCAN's large moments on Mn made several metals' volumes over 5% too large in our tests."], "caution": "Some of these results are doubtful; see the notes after them.", "values": {"sites": {"Mn": {"Vzz_1e21_V_per_m2": 0.06, "asymmetry": 0.0, "isotope": "55Mn", "quadrupole_coupling_size_MHz": 0.511, "highest_NQR_line_MHz": 0.153}, "Co": {"Vzz_1e21_V_per_m2": 1.57, "asymmetry": 0.0, "Vzz_axis": "along c", "isotope": "59Co", "quadrupole_coupling_size_MHz": 15.9, "highest_NQR_line_MHz": 3.41}, "Ru": {"Vzz_1e21_V_per_m2": -0.91, "asymmetry": 0.0, "isotope": "101Ru", "quadrupole_coupling_size_MHz": 10.1, "highest_NQR_line_MHz": 3.04}}}, "structure": {"cell": {"a": 2.89, "c": 6.001}, "sites": [["Mn", "2g", 0, 0, 0.2341], ["Co", "1c", 0.5, 0.5, 0], ["Ru", "1d", 0.5, 0.5, 0.5]], "relaxed_in": "r²SCAN", "starting_structure": "a calculated one from the Alexandria database"}, "ground_state": {"method": "r²SCAN", "program": "dft", "energy_above_hull_meV_per_atom": 34, "magnetic_order": "ferrimagnetic"}, "notes_on_the_results": {"notes": ["By Löwdin's projections, Co's d orbitals hold 7.86 electrons, and dxy + dx²−y² − (dxz + dyz)/2 − dz² is +0.02, with z along the axis of Vzz. These counts move charge from anions to cations, so they compare only between sites with like neighbours, and to about 0.03 electron. A positive imbalance makes Vzz more positive, but uneven p orbitals, which aren't counted, often outweigh it.", "At Mn and Ru, a coarser mesh of k-points may change the gradient by up to a quarter, or by 0.04 × 10²¹ V/m² where it is small."]}, "run_times": {"this_property": ["r²SCAN single point with electric field gradients, 2 runs (4 atoms, spin-polarised): 39 s (7,938 k-points) and 90 s (18,954 k-points) on 16 vCPUs (AMD EPYC).", "r²SCAN single point (4 atoms, 4,096 k-points, spin-polarised): 79 s on 4 vCPUs (AMD EPYC).", "Together these used 40 vCPU-minutes."]}}